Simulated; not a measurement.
{"material": "amorphous SiO₂/largely crystalline HfO₂ with an oxide layer of 75% Ti and 25% Tc", "family": "dipole layers between amorphous silica and largely crystalline hafnia", "design": {"dopant": "Tc", "codopant": "Ti", "share": 75}, "added_cations_1e14_per_cm2": {"Tc": 1.81, "Ti": 5.44}, "method": "Learned potentials made this structure. NEP89 quenched the two films, and PET-MAD relaxed them, and then, with every mass set to 25 u, melted the middle of the stack at 5000 K, held it at 3200 K for 4.5 ps, cooled it to 1400 K in 9 ps and then to 100 K, and relaxed it. r²SCAN at 500 eV (PAW, Γ point, dipole correction) then relaxed it for up to 12 steps, towards 0.12 eV/Å. Atoms tagged 0 stayed where the potentials put them, and those tagged 2 moved as one body. The undoped stacks' and crystalline oxides' values were calculated beforehand in the DFT code, with the same PAW files. A threshold shift is the vacuum step of a blank, which is the same stack with a layer of HfO₂, less this stack's. In trials with Tc alone, no chain of bonds joined the silica to the hafnia in 8 of 11 cells. The shift of such a cell is that of two separate faces with the oxide between them, and not of a bonded gate stack.", "check_against_measurements": "This method missed its check: for six elements, differences between mean shifts were 0.32 V off, where 0.25 was allowed and predicting no change gives 0.44. That supports a large change's direction, and not its size. The other quantities are unchecked. No measured shift was compared for Tc. Measured with Ti alone, in other stacks: about +0.25 V for 1 nm of its oxide (Maeng et al., Applied Physics Letters 96, 082905, 2010).", "limits": "There is no silicon channel, gate metal or fixed charge, and the layer was put at the interface by hand. The potentials have no explicit long-range electrostatics. PET-MAD's energies favour large dipoles more than r²SCAN's do, so it probably exaggerates differences between layers. The slab's free faces can set its gap. The melt's height is fixed by an assumed volume for each oxide, which the added thickness mostly repeats.", "note": "This is one small glass. Its step scatters from glass to glass by 0.6 to 1.2 V, depending on the layer, so only the mean of many is a prediction. A state's shares are as the DFT code divides it among the atoms, and another division would give other shares.", "zero_of_the_shifts": "The blank only adds HfO₂ to HfO₂, which should shift nothing, yet its vacuum step lies 0.26 ± 0.05 V from that of the stack with no layer, for an unknown cause. So the zero of these shifts is unsure by about that much, and those from the blank were mostly more negative than the measured ones.", "threshold_shift_of_all_cells_V": {"mean": -0.349, "standard_error": 0.079, "cells": 114, "mean_from_the_stack_with_no_layer": -0.101}, "left_out_of_the_mean_because": "the gap was under 0.2 eV", "r2SCAN": {"vacuum_step_hafnia_less_silica_eV": -2.654, "slab_gap_eV": 0.018, "highest_filled_state_shares": {"Si": 0.03, "O": 0.38, "Hf": 0.0, "Ti": 0.01, "Tc": 0.58}, "lowest_empty_state_shares": {"Si": 0.04, "O": 0.96, "Hf": 0.0, "Ti": 0.0, "Tc": 0.0}, "threshold_shift_V": 1.146, "largest_force_left_eV_per_angstrom": 0.115, "dopants": {"Tc": {"effective_coordination_number": 3.94, "oxygen_bond_angstrom": 1.755, "share_of_its_oxygens_on_Si": 0.56, "share_of_its_oxygens_on_Hf": 0.22}, "Ti": {"effective_coordination_number": 4.06, "oxygen_bond_angstrom": 1.863, "share_of_its_oxygens_on_Si": 0.24, "share_of_its_oxygens_on_Hf": 0.62}}, "Si_O_Si_bridges": 41, "oxygens_on_one_Si": 14, "O_O_bonds": 0}, "structure_from_the_learned_potentials": {"cell_angstrom": [10.5, 10.5, 30.0], "elements": "Si O O O O O O Si O Si O O Si O Si Si O O O O O O O Si O Si Si Si O Si O O Si O Si O O O Si Si O O O O O O Si Si O O O O O O Si Si O O O O O Si Si O O O O Si O Si O Si O Hf Hf O Hf Hf Hf O O Hf Hf O O Hf Hf O Hf O O O O O O O Hf O Hf Hf O O O Hf O O O O O O Hf O O Hf O O O Hf O O O Hf O O O Hf O Hf O O O O O O O Hf Hf O Hf Hf O O O O O O Ti O O Ti O O O O Ti O Ti Ti O O Tc O O O O O Tc O Ti O O", "tags": "000101010101000101100110101010011100000101101001111000110010110010111110122221212221221211212122211112212211221111111222222112211121212112212111111111111111111111111111111", "positions_angstrom": [[4.192, 7.309, 6.345], [10.113, 2.678, 7.021], [5.676, 0.878, 5.223], [4.688, 4.175, 12.106], [7.445, 2.252, 6.728], [2.893, 8.569, 11.557], [2.158, 2.069, 6.499], [5.549, 6.376, 13.688], [2.629, 6.923, 6.117], [10.341, 2.948, 13.421], [1.363, 6.406, 8.445], [2.689, 5.018, 10.479], [7.486, 5.762, 8.679], [6.693, 7.176, 8.566], [5.198, 10.013, 6.042], [6.095, 9.263, 13.974], [8.448, 8.192, 6.478], [7.658, 5.328, 10.203], [9.14, 6.296, 12.162], [10.499, 6.681, 6.078], [5.989, 3.708, 5.355], [4.299, 3.026, 9.892], [0.213, 5.126, 10.46], [3.377, 1.341, 7.295], [10.229, 8.812, 13.017], [1.363, 6.176, 6.818], [9.022, 9.093, 14.052], [5.959, 2.256, 6.105], [2.295, 8.513, 14.414], [1.162, 3.162, 7.181], [6.44, 9.789, 7.063], [7.642, 4.217, 12.483], [1.469, 4.961, 9.423], [7.602, 9.374, 13.347], [8.837, 1.728, 7.325], [5.156, 6.067, 5.985], [8.263, 9.516, 8.881], [6.666, 4.734, 7.725], [5.213, 7.354, 9.183], [8.028, 2.809, 13.12], [4.788, 8.552, 5.439], [4.192, 0.433, 10.836], [4.948, 5.83, 9.866], [4.737, 2.256, 7.205], [5.04, 9.462, 12.784], [1.644, 3.34, 8.736], [6.424, 5.077, 6.131], [4.317, 9.409, 11.34], [1.943, 6.131, 15.578], [1.714, 10.459, 12.663], [9.364, 2.282, 12.263], [8.926, 6.031, 7.996], [8.643, 1.626, 8.933], [3.774, 10.405, 6.711], [2.25, 1.466, 12.761], [7.702, 5.624, 11.77], [4.245, 7.67, 7.942], [7.83, 5.786, 5.63], [5.126, 8.504, 10.292], [1.404, 4.589, 6.494], [6.602, 2.117, 13.34], [0.112, 5.669, 11.976], [8.938, 6.659, 6.485], [8.978, 0.225, 6.713], [9.277, 10.19, 15.18], [2.813, 1.052, 8.792], [9.055, 3.084, 14.442], [3.387, 1.69, 10.158], [2.233, 2.087, 11.265], [4.238, 4.528, 10.57], [6.467, 6.502, 12.34], [8.029, 9.513, 7.271], [9.59, 3.772, 19.11], [9.538, 1.521, 24.351], [4.29, 9.354, 23.25], [0.792, 7.916, 24.774], [6.039, 1.519, 24.351], [1.097, 3.155, 18.797], [9.538, 6.77, 24.35], [4.348, 9.513, 21.051], [2.54, 8.238, 22.957], [7.788, 9.357, 23.253], [2.54, 6.767, 24.347], [0.41, 1.36, 17.785], [0.786, 5.475, 24.716], [0.789, 4.104, 23.248], [9.526, 5.209, 20.649], [7.784, 5.477, 24.723], [9.517, 10.472, 17.146], [0.782, 9.514, 21.146], [7.79, 2.67, 24.777], [1.881, 5.259, 18.754], [6.04, 2.99, 22.961], [3.168, 2.861, 18.54], [7.79, 7.919, 24.777], [4.289, 7.916, 24.776], [7.788, 4.107, 23.251], [4.066, 4.804, 16.987], [6.032, 4.347, 16.434], [6.038, 0.148, 20.607], [7.743, 9.527, 21.071], [2.539, 2.987, 22.956], [4.287, 2.666, 24.775], [2.172, 5.889, 20.703], [7.784, 0.228, 24.725], [9.527, 0.268, 22.766], [6.67, 1.976, 20.061], [3.051, 7.512, 20.228], [0.792, 2.666, 24.775], [2.535, 0.263, 22.765], [4.804, 3.061, 19.702], [5.635, 7.408, 19.622], [4.291, 4.657, 20.909], [2.444, 0.279, 20.706], [2.699, 9.925, 18.879], [8.787, 7.596, 14.888], [3.935, 6.412, 13.483], [0.79, 9.354, 23.249], [9.538, 8.242, 22.962], [6.034, 0.267, 22.765], [0.786, 0.225, 24.718], [4.289, 4.105, 23.248], [2.536, 5.513, 22.764], [3.514, 1.037, 16.618], [9.599, 9.309, 18.742], [6.04, 6.768, 24.35], [6.033, 5.516, 22.764], [6.362, 5.85, 20.606], [1.159, 2.12, 13.779], [0.327, 6.835, 20.586], [4.29, 0.225, 24.721], [4.233, 1.483, 20.739], [6.04, 8.241, 22.962], [6.586, 6.402, 16.801], [9.527, 5.517, 22.764], [7.774, 2.954, 18.565], [9.55, 8.572, 20.5], [9.539, 2.992, 22.962], [2.539, 1.518, 24.348], [5.691, 0.74, 16.924], [4.289, 5.474, 24.72], [1.28, 6.663, 12.56], [7.779, 4.348, 21.179], [0.843, 4.29, 21.07], [0.485, 4.452, 13.063], [1.403, 1.804, 20.181], [2.439, 5.476, 13.971], [0.963, 9.657, 16.615], [1.608, 3.397, 16.709], [4.21, 8.415, 19.215], [6.343, 4.56, 19.064], [3.187, 3.954, 14.492], [7.821, 1.14, 17.522], [9.227, 6.716, 17.494], [1.965, 0.258, 17.432], [5.92, 5.018, 14.511], [2.731, 6.046, 17.236], [3.295, 3.003, 16.554], [5.634, 2.615, 17.797], [8.228, 6.803, 20.416], [8.015, 7.327, 16.512], [5.171, 2.712, 15.479], [5.934, 7.726, 14.539], [5.46, 10.139, 18.611], [3.589, 7.543, 17.618], [5.885, 10.231, 15.25], [1.627, 8.635, 12.936], [7.708, 8.928, 17.028], [4.924, 3.005, 13.588], [3.752, 1.649, 13.338], [7.849, 3.906, 16.861]]}, "structure_after_r2SCAN": {"cell_angstrom": [10.5, 10.5, 30.0], "elements": "Si O O O O O O Si O Si O O Si O Si Si O O O O O O O Si O Si Si Si O Si O O Si O Si O O O Si Si O O O O O O Si Si O O O O O O Si Si O O O O O Si Si O O O O Si O Si O Si O Hf Hf O Hf Hf Hf O O Hf Hf O O Hf Hf O Hf O O O O O O O Hf O Hf Hf O O O Hf O O O O O O Hf O O Hf O O O Hf O O O Hf O O O Hf O Hf O O O O O O O Hf Hf O Hf Hf O O O O O O Ti O O Ti O O O O Ti O Ti Ti O O Tc O O O O O Tc O Ti O O", "tags": "000101010101000101100110101010011100000101101001111000110010110010111110122221212221221211212122211112212211221111111222222112211121212112212111111111111111111111111111111", "positions_angstrom": [[4.192, 7.309, 6.345], [10.113, 2.678, 7.021], [5.676, 0.878, 5.223], [4.728, 4.239, 12.06], [7.445, 2.252, 6.728], [2.917, 8.677, 11.459], [2.158, 2.069, 6.499], [5.572, 6.516, 13.626], [2.629, 6.923, 6.117], [10.39, 3.037, 13.361], [1.363, 6.406, 8.445], [2.692, 5.022, 10.47], [7.486, 5.762, 8.679], [6.693, 7.176, 8.566], [5.198, 10.013, 6.042], [6.121, 9.378, 13.907], [8.448, 8.192, 6.478], [7.648, 5.31, 10.206], [9.171, 6.408, 12.086], [10.499, 6.681, 6.078], [5.989, 3.708, 5.355], [4.325, 3.071, 9.835], [0.221, 5.137, 10.448], [3.377, 1.341, 7.295], [10.254, 8.95, 12.909], [1.363, 6.176, 6.818], [9.061, 9.231, 13.932], [5.959, 2.256, 6.105], [2.276, 8.537, 14.356], [1.162, 3.162, 7.181], [6.44, 9.789, 7.063], [7.7, 4.378, 12.596], [1.472, 4.959, 9.412], [7.619, 9.453, 13.259], [8.837, 1.728, 7.325], [5.156, 6.067, 5.985], [8.263, 9.516, 8.881], [6.666, 4.734, 7.725], [5.213, 7.354, 9.183], [8.091, 2.908, 13.075], [4.788, 8.552, 5.439], [4.276, 0.511, 10.791], [4.948, 5.855, 9.856], [4.737, 2.256, 7.205], [5.047, 9.551, 12.736], [1.644, 3.34, 8.736], [6.424, 5.077, 6.131], [4.354, 9.479, 11.278], [1.964, 6.244, 15.489], [1.811, 10.565, 12.704], [9.413, 2.447, 12.164], [8.926, 6.031, 7.996], [8.643, 1.626, 8.933], [3.774, 10.405, 6.711], [2.323, 1.567, 12.739], [7.73, 5.719, 11.749], [4.245, 7.67, 7.942], [7.83, 5.786, 5.63], [5.162, 8.54, 10.261], [1.404, 4.589, 6.494], [6.662, 2.203, 13.246], [0.135, 5.757, 11.934], [8.938, 6.659, 6.485], [8.978, 0.225, 6.713], [9.289, 10.335, 15.06], [2.813, 1.052, 8.792], [9.122, 3.081, 14.408], [3.43, 1.731, 10.12], [2.299, 2.156, 11.235], [4.245, 4.552, 10.53], [6.493, 6.617, 12.283], [8.029, 9.513, 7.271], [9.632, 4.042, 18.994], [9.567, 1.839, 24.204], [4.319, 9.673, 23.103], [0.82, 8.234, 24.628], [6.068, 1.838, 24.205], [1.113, 3.403, 18.657], [9.567, 7.089, 24.203], [4.371, 9.784, 20.913], [2.569, 8.556, 22.811], [7.817, 9.676, 23.106], [2.568, 7.086, 24.2], [0.368, 1.617, 17.699], [0.815, 5.793, 24.57], [0.818, 4.422, 23.102], [9.551, 5.504, 20.498], [7.813, 5.795, 24.577], [9.544, 10.708, 17.014], [0.814, 9.802, 21.008], [7.819, 2.988, 24.63], [1.908, 5.522, 18.597], [6.068, 3.308, 22.815], [3.204, 3.158, 18.407], [7.819, 8.237, 24.631], [4.317, 8.234, 24.629], [7.816, 4.425, 23.104], [4.099, 5.053, 16.879], [6.079, 4.561, 16.398], [6.062, 0.413, 20.458], [7.778, 9.815, 20.932], [2.568, 3.306, 22.81], [4.316, 2.985, 24.629], [2.193, 6.187, 20.544], [7.813, 0.546, 24.579], [9.556, 0.586, 22.619], [6.715, 2.236, 19.966], [3.062, 7.802, 20.037], [0.82, 2.984, 24.628], [2.563, 0.582, 22.618], [4.83, 3.322, 19.573], [5.663, 7.679, 19.462], [4.349, 4.94, 20.774], [2.484, 0.524, 20.559], [2.738, 10.21, 18.717], [8.881, 7.725, 14.82], [3.959, 6.529, 13.392], [0.818, 9.672, 23.102], [9.567, 8.56, 22.815], [6.063, 0.585, 22.619], [0.815, 0.543, 24.572], [4.318, 4.423, 23.102], [2.564, 5.831, 22.617], [3.559, 1.293, 16.5], [9.68, 9.583, 18.63], [6.068, 7.086, 24.204], [6.062, 5.834, 22.617], [6.382, 6.12, 20.441], [1.226, 2.25, 13.734], [0.365, 7.126, 20.449], [4.318, 0.543, 24.574], [4.265, 1.745, 20.592], [6.069, 8.559, 22.815], [6.751, 6.584, 16.717], [9.556, 5.835, 22.618], [7.84, 3.16, 18.466], [9.58, 8.85, 20.38], [9.568, 3.31, 22.815], [2.568, 1.836, 24.202], [5.725, 1.0, 16.767], [4.318, 5.792, 24.573], [1.32, 6.74, 12.488], [7.81, 4.644, 21.033], [0.874, 4.592, 20.933], [0.485, 4.562, 13.049], [1.457, 2.057, 20.028], [2.48, 5.599, 13.889], [1.006, 9.96, 16.472], [1.609, 3.499, 16.563], [4.245, 8.69, 19.022], [6.384, 4.82, 18.909], [3.263, 4.09, 14.454], [7.852, 1.355, 17.406], [9.41, 6.855, 17.44], [1.976, 0.58, 17.306], [5.921, 5.175, 14.471], [2.796, 6.318, 17.122], [3.314, 3.238, 16.394], [5.696, 2.845, 17.73], [8.252, 7.087, 20.249], [8.197, 7.478, 16.463], [5.289, 2.864, 15.435], [5.942, 7.853, 14.492], [5.489, 10.4, 18.472], [3.663, 7.838, 17.424], [5.948, 10.368, 15.173], [1.667, 8.732, 12.859], [7.865, 9.071, 16.948], [5.012, 3.109, 13.528], [3.819, 1.772, 13.336], [7.907, 4.093, 16.758]]}, "run_times": ["melt and quench of 2 cells with the learned potential PET-MAD, 64 runs (171 atoms): 2,274 to 5,690 s each on 4 vCPUs (AMD EPYC, Intel Xeon).", "r²SCAN relaxation, 128 runs (171 atoms): 137 to 883 s each on 16 vCPUs (AMD EPYC, Intel Xeon).", "HSE06 single point, 3 runs (171 atoms): 1,009 to 1,162 s each on 16 vCPUs (AMD EPYC)."]}